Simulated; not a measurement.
{"series": "Ions by the loss of X from WCl3X, in the gas", "what_changes": "the ligand X", "about": "These values are gathered from the members' own records, and the series may have further members that aren't given here. A pair of members is compared in the methods that have both. The methods disagree on it if two put it in opposite orders, each by more than any stated margin, and it's otherwise too close to tell if one is within that margin. Signs are counted likewise. A percentage is null where the mean size is within the margin. Agreement between methods doesn't show that they're right.", "quantities": [{"quantity": "the threshold at 0 K of dissociative attachment, with the electron on what is lost, in eV", "methods_and_checks": ["A threshold is the least energy that an electron has to bring for the parts at rest, with no barrier or resonance calculated, and a negative one means that the step gives out energy. Single points in PySCF, in a triple-zeta basis with diffuse functions (quadruple zeta for CCSD(T)), on ωB97X-D3(BJ) structures, with a shared spin–orbit shift and, unless the value is vertical, zero-point energy. A member may never have been made. Each ion has the lowest form that any start reached. Other isomers weren't searched for, and may lie lower. Thresholds of attachment aren't checked against measurements."], "members": [{"member": "e⁻ + WHCl3 → WCl3 + H⁻ (X = H)", "ωB97M-V": 2.06, "PBE0-D3(BJ)": 2.14, "r²SCAN-D4": 2.19, "B2GP-PLYP-D3(BJ)": 2.29, "CCSD(T)": 2.08}, {"member": "e⁻ + WFCl3 → WCl3 + F⁻ (X = F)", "ωB97M-V": 1.74, "PBE0-D3(BJ)": 1.77, "r²SCAN-D4": 1.96, "B2GP-PLYP-D3(BJ)": 1.75, "CCSD(T)": 1.66}, {"member": "e⁻ + WCl4 → WCl3 + Cl⁻ (X = Cl)", "ωB97M-V": 0.21, "PBE0-D3(BJ)": 0.32, "r²SCAN-D4": 0.45, "B2GP-PLYP-D3(BJ)": 0.4, "CCSD(T)": 0.21}, {"member": "e⁻ + WCl3Br → WCl3 + Br⁻ (X = Br)", "ωB97M-V": -0.13, "PBE0-D3(BJ)": -0.01, "r²SCAN-D4": 0.1, "B2GP-PLYP-D3(BJ)": 0.13, "CCSD(T)": -0.13}, {"member": "e⁻ + WCl3(NH2) → WCl3 + NH2⁻ (X = NH2, amido)", "ωB97M-V": 2.93, "PBE0-D3(BJ)": 3.01, "r²SCAN-D4": 3.05, "B2GP-PLYP-D3(BJ)": 3.02, "CCSD(T)": 2.82}, {"member": "e⁻ + WCl3(OH) → WCl3 + OH⁻ (X = OH, hydroxo)", "ωB97M-V": 2.46, "PBE0-D3(BJ)": 2.51, "r²SCAN-D4": 2.62, "B2GP-PLYP-D3(BJ)": 2.49, "CCSD(T)": 2.34}], "agreement": {"margin": 0.05, "all methods": {"on_each_member's_sign": {"agree": 5, "disagree": 1}, "on_each_pair's_order": {"agree": 15, "disagree": 0}}, "PBE0-D3(BJ) against ωB97M-V": {"on_each_member's_sign": {"agree": 5, "disagree": 0, "too_close_to_tell": 1}, "on_each_pair's_order": {"agree": 15, "disagree": 0}, "mean_difference": 0.0783, "mean_absolute_difference_as_percent_of_the_mean_size": 4.9, "mean_absolute_difference_in_changes_between_members_as_percent_of_their_mean_size": 2.8}, "r²SCAN-D4 against ωB97M-V": {"on_each_member's_sign": {"agree": 5, "disagree": 1}, "on_each_pair's_order": {"agree": 15, "disagree": 0}, "mean_difference": 0.183, "mean_absolute_difference_as_percent_of_the_mean_size": 11.5, "mean_absolute_difference_in_changes_between_members_as_percent_of_their_mean_size": 4.3}, "B2GP-PLYP-D3(BJ) against ωB97M-V": {"on_each_member's_sign": {"agree": 5, "disagree": 1}, "on_each_pair's_order": {"agree": 15, "disagree": 0}, "mean_difference": 0.135, "mean_absolute_difference_as_percent_of_the_mean_size": 8.5, "mean_absolute_difference_in_changes_between_members_as_percent_of_their_mean_size": 8.7}, "CCSD(T) against ωB97M-V": {"on_each_member's_sign": {"agree": 6, "disagree": 0}, "on_each_pair's_order": {"agree": 15, "disagree": 0}, "mean_difference": -0.0483, "mean_absolute_difference_as_percent_of_the_mean_size": 3.5, "mean_absolute_difference_in_changes_between_members_as_percent_of_their_mean_size": 5.0}}}, {"quantity": "the threshold at 0 K of dissociative ionisation, in eV", "methods_and_checks": ["A threshold is the least energy that an electron has to bring for the parts at rest, with no barrier or resonance calculated, and a negative one means that the step gives out energy. Single points in PySCF, in a triple-zeta basis with diffuse functions (quadruple zeta for CCSD(T)), on ωB97X-D3(BJ) structures, with a shared spin–orbit shift and, unless the value is vertical, zero-point energy. A member may never have been made. Each ion has the lowest form that any start reached. Other isomers weren't searched for, and may lie lower. The check that follows covers only the members that are marked as within it. On 16 measured thresholds of dissociative ionisation (of halomethanes, three hydrides and three carbonyls), ωB97M-V is off by a mean of 0.25 eV (2.1%), which passes the limit of 3% that was set beforehand, as do its trends."], "members": [{"member": "e⁻ + WHCl3 → WCl3⁺ + H + 2 e⁻ (X = H)", "note": "The singlet of WCl3⁺ lies too close to its triplet to be sure of its spin.", "ωB97M-V": 11.13, "PBE0-D3(BJ)": 10.95, "r²SCAN-D4": 10.94, "B2GP-PLYP-D3(BJ)": 10.93, "CCSD(T)": 11.05}, {"member": "e⁻ + WFCl3 → WCl3⁺ + F + 2 e⁻ (X = F)", "note": "The singlet of WCl3⁺ lies too close to its triplet to be sure of its spin.", "ωB97M-V": 13.39, "PBE0-D3(BJ)": 13.21, "r²SCAN-D4": 13.32, "B2GP-PLYP-D3(BJ)": 13.24, "CCSD(T)": 13.26}, {"member": "e⁻ + WCl4 → WCl3⁺ + Cl + 2 e⁻ (X = Cl)", "note": "The singlet of WCl3⁺ lies too close to its triplet to be sure of its spin.", "ωB97M-V": 12.11, "PBE0-D3(BJ)": 12.07, "r²SCAN-D4": 12.09, "B2GP-PLYP-D3(BJ)": 12.05, "CCSD(T)": 11.99}, {"member": "e⁻ + WCl3Br → WCl3⁺ + Br + 2 e⁻ (X = Br)", "note": "The singlet of WCl3⁺ lies too close to its triplet to be sure of its spin.", "ωB97M-V": 11.41, "PBE0-D3(BJ)": 11.48, "r²SCAN-D4": 11.5, "B2GP-PLYP-D3(BJ)": 11.5, "CCSD(T)": 11.38}, {"member": "e⁻ + WCl3(NH2) → WCl3⁺ + NH2 + 2 e⁻ (X = NH2, amido)", "note": "The singlet of WCl3⁺ lies too close to its triplet to be sure of its spin.", "ωB97M-V": 11.9, "PBE0-D3(BJ)": 11.77, "r²SCAN-D4": 11.65, "B2GP-PLYP-D3(BJ)": 11.8, "CCSD(T)": 11.8}, {"member": "e⁻ + WCl3(OH) → WCl3⁺ + OH + 2 e⁻ (X = OH, hydroxo)", "note": "The singlet of WCl3⁺ lies too close to its triplet to be sure of its spin.", "ωB97M-V": 12.47, "PBE0-D3(BJ)": 12.31, "r²SCAN-D4": 12.3, "B2GP-PLYP-D3(BJ)": 12.36, "CCSD(T)": 12.37}], "agreement": {"margin": 0.05, "all methods": {"on_each_member's_sign": {"agree": 6, "disagree": 0}, "on_each_pair's_order": {"agree": 15, "disagree": 0}}, "PBE0-D3(BJ) against ωB97M-V": {"on_each_member's_sign": {"agree": 6, "disagree": 0}, "on_each_pair's_order": {"agree": 15, "disagree": 0}, "mean_difference": -0.103, "mean_absolute_difference_as_percent_of_the_mean_size": 1.0, "mean_absolute_difference_in_changes_between_members_as_percent_of_their_mean_size": 11.6}, "r²SCAN-D4 against ωB97M-V": {"on_each_member's_sign": {"agree": 6, "disagree": 0}, "on_each_pair's_order": {"agree": 15, "disagree": 0}, "mean_difference": -0.102, "mean_absolute_difference_as_percent_of_the_mean_size": 1.1, "mean_absolute_difference_in_changes_between_members_as_percent_of_their_mean_size": 15.7}, "B2GP-PLYP-D3(BJ) against ωB97M-V": {"on_each_member's_sign": {"agree": 6, "disagree": 0}, "on_each_pair's_order": {"agree": 15, "disagree": 0}, "mean_difference": -0.0883, "mean_absolute_difference_as_percent_of_the_mean_size": 1.0, "mean_absolute_difference_in_changes_between_members_as_percent_of_their_mean_size": 11.8}, "CCSD(T) against ωB97M-V": {"on_each_member's_sign": {"agree": 6, "disagree": 0}, "on_each_pair's_order": {"agree": 15, "disagree": 0}, "mean_difference": -0.0933, "mean_absolute_difference_as_percent_of_the_mean_size": 0.8, "mean_absolute_difference_in_changes_between_members_as_percent_of_their_mean_size": 4.2}}}, {"quantity": "the threshold at 0 K of dissociative attachment, with the electron on what remains, in eV", "methods_and_checks": ["A threshold is the least energy that an electron has to bring for the parts at rest, with no barrier or resonance calculated, and a negative one means that the step gives out energy. Single points in PySCF, in a triple-zeta basis with diffuse functions (quadruple zeta for CCSD(T)), on ωB97X-D3(BJ) structures, with a shared spin–orbit shift and, unless the value is vertical, zero-point energy. A member may never have been made. Each ion has the lowest form that any start reached. Other isomers weren't searched for, and may lie lower. Thresholds of attachment aren't checked against measurements."], "members": [{"member": "e⁻ + WHCl3 → WCl3⁻ + H (X = H)", "ωB97M-V": 0.98, "PBE0-D3(BJ)": 0.94, "r²SCAN-D4": 1.14, "B2GP-PLYP-D3(BJ)": 1.06, "CCSD(T)": 0.94}, {"member": "e⁻ + WFCl3 → WCl3⁻ + F (X = F)", "ωB97M-V": 3.23, "PBE0-D3(BJ)": 3.2, "r²SCAN-D4": 3.52, "B2GP-PLYP-D3(BJ)": 3.36, "CCSD(T)": 3.15}, {"member": "e⁻ + WCl4 → WCl3⁻ + Cl (X = Cl)", "ωB97M-V": 1.96, "PBE0-D3(BJ)": 2.06, "r²SCAN-D4": 2.29, "B2GP-PLYP-D3(BJ)": 2.17, "CCSD(T)": 1.88}, {"member": "e⁻ + WCl3Br → WCl3⁻ + Br (X = Br)", "ωB97M-V": 1.26, "PBE0-D3(BJ)": 1.47, "r²SCAN-D4": 1.7, "B2GP-PLYP-D3(BJ)": 1.62, "CCSD(T)": 1.28}, {"member": "e⁻ + WCl3(NH2) → WCl3⁻ + NH2 (X = NH2, amido)", "ωB97M-V": 1.75, "PBE0-D3(BJ)": 1.76, "r²SCAN-D4": 1.85, "B2GP-PLYP-D3(BJ)": 1.93, "CCSD(T)": 1.69}, {"member": "e⁻ + WCl3(OH) → WCl3⁻ + OH (X = OH, hydroxo)", "ωB97M-V": 2.32, "PBE0-D3(BJ)": 2.3, "r²SCAN-D4": 2.5, "B2GP-PLYP-D3(BJ)": 2.49, "CCSD(T)": 2.26}], "agreement": {"margin": 0.05, "all methods": {"on_each_member's_sign": {"agree": 6, "disagree": 0}, "on_each_pair's_order": {"agree": 15, "disagree": 0}}, "PBE0-D3(BJ) against ωB97M-V": {"on_each_member's_sign": {"agree": 6, "disagree": 0}, "on_each_pair's_order": {"agree": 15, "disagree": 0}, "mean_difference": 0.0383, "mean_absolute_difference_as_percent_of_the_mean_size": 3.6, "mean_absolute_difference_in_changes_between_members_as_percent_of_their_mean_size": 11.4}, "r²SCAN-D4 against ωB97M-V": {"on_each_member's_sign": {"agree": 6, "disagree": 0}, "on_each_pair's_order": {"agree": 15, "disagree": 0}, "mean_difference": 0.25, "mean_absolute_difference_as_percent_of_the_mean_size": 13.0, "mean_absolute_difference_in_changes_between_members_as_percent_of_their_mean_size": 15.8}, "B2GP-PLYP-D3(BJ) against ωB97M-V": {"on_each_member's_sign": {"agree": 6, "disagree": 0}, "on_each_pair's_order": {"agree": 15, "disagree": 0}, "mean_difference": 0.188, "mean_absolute_difference_as_percent_of_the_mean_size": 9.8, "mean_absolute_difference_in_changes_between_members_as_percent_of_their_mean_size": 11.3}, "CCSD(T) against ωB97M-V": {"on_each_member's_sign": {"agree": 6, "disagree": 0}, "on_each_pair's_order": {"agree": 15, "disagree": 0}, "mean_difference": -0.05, "mean_absolute_difference_as_percent_of_the_mean_size": 3.0, "mean_absolute_difference_in_changes_between_members_as_percent_of_their_mean_size": 4.2}}}]}